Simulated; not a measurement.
{"formula": "Ba3Ti4O9", "space_group": "C2", "property": "surface energy and band edges", "of": {"face": "(1 0 0)", "terminations": ["O, with BaO at 0.53 Å beneath it as cut", "Ba, with Ti at 0.77 Å beneath it as cut"]}, "method": {"name": "r²SCAN+U (U = 1.4 eV on Ti) on a slab", "program": "dft", "known_error": "Magnets with a gap are untested, and on ten faces of other crystals ionisation energies were on average 0.8 eV too low in r²SCAN and 0.4 eV off in HSE06, and up to 1.7 and 1.1 too low. No slab in those tests had a U."}, "notes": ["The slab was started in the crystal's magnetic order, and no other was tried at the face.", "The band edges are the crystal's own, and leave out the face's states in the gap, which either side may hold.", "The moments are sizes, for each element's outermost atoms, however deep those lie. Each is within a sphere whose radius is about 0.4 of its atom's shortest bond, so a change in that bond at the face changes the value by that alone.", "The cut breaks 23.2 Ba–O (2.63 to 3.18 Å) and 8.4 Ti–O (2.02 to 2.14 Å) bonds per nm², for the two new faces together.", "The slab's two sides differ, so its energy and stress are their means, and any pair of numbers is in the order of the terminations.", "The slab is bare and stoichiometric. A learned potential (PET-OMat) chose its cut and starting positions, from which r²SCAN+U relaxed it, with its middle held. A reconstruction may have been missed.", "The remaining notes are on the crystal's structure and ground state.", "r²SCAN+U can choose the wrong magnetic order, or give one to a crystal that really has none.", "A U can give moments to a compound with one d electron that really has none, as it does the metal SrVO₃, and VO₂, whose ions really pair.", "With a U, an order of the d orbitals can distort a crystal far more than it really does."], "caution": "Some of these results are doubtful; see the notes after them.", "structure": {"cell": {"a": 9.868, "b": 5.655, "c": 8.401, "beta": 112.56}, "sites": [["Ba", "2a", 0, 0, 0], ["Ba", "4c", 0.0742, 0.5043, 0.731], ["Ti", "4c", 0.1588, 0.0116, 0.4824], ["Ti", "4c", 0.2198, 0.5019, 0.1551], ["O", "2a", 0, 0.5063, 0], ["O", "4c", 0.0576, 0.0009, 0.6664], ["O", "4c", 0.1999, 0.7495, 0.3267], ["O", "4c", 0.2056, 0.2644, 0.3409], ["O", "4c", 0.2495, 0.7617, 0.9952]], "relaxed_in": "r²SCAN+U (U = 1.4 eV on Ti)", "starting_structure": "a calculated one from the Open Quantum Materials Database", "slab": {"atoms": 96, "thickness_A": 27.3, "surface_cell": {"a": 5.66, "b": 8.4, "gamma": 90.0}}}, "values": {"mean_surface_energy_J_per_m2": 0.92, "ionisation_energy_eV": [2.01, 2.34], "electron_affinity_eV": [1.11, 1.44], "filled_surface_states_above_valence_top_eV": 0.32, "mean_tensile_surface_stress_averaged_over_directions_N_per_m": 0.9, "outer_atoms_move_out_from_slab_middle_A": [{"O": -0.38}, {"Ba": -0.03}], "moment_within_spheres_of_topmost_atoms_μB": [{"Ti": 0.03}, {"Ti": 0.28}], "their_moment_within_spheres_in_the_crystal_μB": [{"Ti": 0.65}, {"Ti": 0.65}]}, "ground_state": {"method": "r²SCAN+U", "program": "dft", "energy_above_hull_meV_per_atom": 57, "magnetic_order": "antiferromagnetic"}, "notes_on_the_results": {"notes": ["A calculation of the band edges in HSE06 failed.", "In the slab's middle, the orbitals that have a U started from the crystal's own filling. Near its faces they went on from a thinner slab's, which had started from that too. The free atoms were slightly shaken. Some or all of the outer Ti ions ended in another filling than the crystal's. The outer ions' other fillings weren't searched, and one may lie lower.", "Another cut of this face gives 0.77 J/m², as the mean of its two sides.", "The remaining notes are on the crystal's structure and ground state.", "The crystal's relaxation began in space group R-3m with 16 atoms in the primitive cell, and didn't keep that symmetry.", "The lowest calculated mixture of competing phases rests on the fitted energy of Ti, with which that metal's compounds are usually off by 0.1 eV for each of its atoms, and seldom by over 0.3. Alloys and other metal-rich compounds of Ti are left out in r²SCAN+U, and one of them might lower the mixture."]}, "run_times": {"this_property": ["The learned potential PET-OMat, first guess at the structure, which DFT may not use (32 atoms): 9 s on 4 vCPUs (AMD EPYC).", "The learned potential PET-OMat, screening and relaxations of candidate slabs, 6 runs: from 13 s (at most 96 atoms) to 11 min (at most 200 atoms, 7 faces) on 16 vCPUs, summing to 26 min.", "r²SCAN+U relaxation in a fixed cell, 11 runs (spin-polarised): from 2.0 min (32 atoms, 70 k-points, 6 steps) to 30 min (96 atoms, 8 k-points, cell with vacuum, 18 steps) on 16 vCPUs, summing to 1.7 h.", "r²SCAN+U single point, 17 runs (spin-polarised): from 16 s (32 atoms, 70 k-points) to 11 min (96 atoms, 20 k-points, cell with vacuum) on 16 vCPUs, summing to 52 min.", "r²SCAN+U single point (288 atoms, 6 k-points, spin-polarised, cell with vacuum): 34 min on 32 vCPUs (Intel Xeon).", "r²SCAN+U single point with band energies, 5 runs (spin-polarised): from 12 s (32 atoms, 16 k-points, bands at 1 k-point) to 8.8 min (96 atoms, 20 k-points, bands at 29 k-points, cell with vacuum) on 16 vCPUs, summing to 26 min.", "HSE06 single point with band energies (32 atoms, 16 k-points, bands at 1 k-point, spin-polarised): 2.5 min on 16 vCPUs (AMD EPYC).", "HSE06 single point, unfinished, 2 runs (64 atoms, 6 k-points, spin-polarised, cell with vacuum): 6.7 to 20 h each on 16 vCPUs (AMD EPYC).", "HSE06 single point, with its SCF unconverged, 2 runs (64 atoms, 6 k-points, spin-polarised, cell with vacuum): 12 to 21 min each on 16 vCPUs (AMD EPYC).", "Together these used 510 vCPU-hours.", "These runs were for 6 cuts of its faces together."]}}